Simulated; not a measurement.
{"material": "amorphous SiO₂/largely crystalline HfO₂ with an oxide layer of 75% Ti and 25% Te", "family": "dipole layers between amorphous silica and largely crystalline hafnia", "design": {"dopant": "Ti", "codopant": "Te", "share": 25}, "added_cations_1e14_per_cm2": {"Te": 1.81, "Ti": 5.44}, "method": "Learned potentials made this structure. NEP89 quenched the two films, and PET-MAD relaxed them, and then, with every mass set to 25 u, melted the middle of the stack at 5000 K, held it at 3200 K for 4.5 ps, cooled it to 1400 K in 9 ps and then to 100 K, and relaxed it. r²SCAN at 500 eV (PAW, Γ point, dipole correction) then relaxed it for up to 12 steps, towards 0.12 eV/Å. Atoms tagged 0 stayed where the potentials put them, and those tagged 2 moved as one body. The undoped stacks' and crystalline oxides' values were calculated beforehand in the DFT code, with the same PAW files. A threshold shift is the vacuum step of a blank, which is the same stack with a layer of HfO₂, less this stack's.", "check_against_measurements": "This method missed its check: for six elements, differences between mean shifts were 0.32 V off, where 0.25 was allowed and predicting no change gives 0.44. That supports a large change's direction, and not its size. The other quantities are unchecked. No measured shift was compared for Te. Measured with Ti alone, in other stacks: about +0.25 V for 1 nm of its oxide (Maeng et al., Applied Physics Letters 96, 082905, 2010).", "limits": "There is no silicon channel, gate metal or fixed charge, and the layer was put at the interface by hand. The potentials have no explicit long-range electrostatics. PET-MAD's energies favour large dipoles more than r²SCAN's do, so it probably exaggerates differences between layers. The slab's free faces can set its gap. The melt's height is fixed by an assumed volume for each oxide, which the added thickness mostly repeats.", "note": "This is one small glass. Its step scatters from glass to glass by 0.6 to 1.2 V, depending on the layer, so only the mean of many is a prediction. A state's shares are as the DFT code divides it among the atoms, and another division would give other shares.", "zero_of_the_shifts": "The blank only adds HfO₂ to HfO₂, which should shift nothing, yet its vacuum step lies 0.26 ± 0.05 V from that of the stack with no layer, for an unknown cause. So the zero of these shifts is unsure by about that much, and those from the blank were mostly more negative than the measured ones.", "threshold_shift_of_all_cells_V": {"mean": -0.373, "standard_error": 0.063, "cells": 126, "mean_from_the_stack_with_no_layer": -0.104}, "r2SCAN": {"vacuum_step_hafnia_less_silica_eV": -1.609, "slab_gap_eV": 3.49, "highest_filled_state_shares": {"O": 0.94, "Si": 0.0, "Hf": 0.04, "Ti": 0.0, "Te": 0.01}, "lowest_empty_state_shares": {"O": 0.21, "Si": 0.0, "Hf": 0.03, "Ti": 0.71, "Te": 0.04}, "threshold_shift_V": -0.017, "largest_force_left_eV_per_angstrom": 0.268, "dopants": {"Te": {"effective_coordination_number": 3.39, "oxygen_bond_angstrom": 1.908, "share_of_its_oxygens_on_Si": 0.43, "share_of_its_oxygens_on_Hf": 0.43}, "Ti": {"effective_coordination_number": 4.4, "oxygen_bond_angstrom": 1.851, "share_of_its_oxygens_on_Si": 0.25, "share_of_its_oxygens_on_Hf": 0.62}}, "Si_O_Si_bridges": 42, "oxygens_on_one_Si": 12, "O_O_bonds": 0}, "structure_from_the_learned_potentials": {"cell_angstrom": [10.5, 10.5, 29.0], "elements": "O Si O O O O O O O O O O O Si Si Si O O Si Si O O O O Si Si O Si Si O Si O Si O O O O Si O Si Si O O O Si O O O O O Si O O O O O O O Si O Si O Si O O Si Si Si Si O O O O Hf O O O Hf O O O Hf O O Hf O O Hf Hf O O Hf O O O O Hf O O O O Hf Hf O Hf O Hf Hf O Hf O O O Hf O O Hf O O Hf O O O Hf Hf O Hf O O O O Hf Hf O O Hf O O O O O Hf O O O Ti O O O O O O O O Te O O O Ti O Ti O Ti O Te O Ti Ti", "tags": "100110001110111100110010000011100110110001111101011010011110000111001100121121222111221122211111122121222221211212221121221121112212211221112221111111111111111111111111", "positions_angstrom": [[7.587, 6.114, 14.872], [8.002, 7.991, 6.035], [7.133, 3.147, 7.406], [8.013, 6.414, 9.419], [1.443, 4.021, 12.333], [8.863, 3.274, 5.498], [6.727, 7.056, 5.648], [1.797, 2.548, 8.485], [8.73, 7.53, 12.418], [6.23, 6.277, 12.636], [2.021, 6.247, 13.534], [3.029, 1.208, 6.571], [8.174, 10.065, 12.363], [2.653, 0.075, 12.451], [1.075, 2.484, 12.058], [0.739, 6.36, 14.534], [7.755, 9.486, 5.373], [6.931, 1.698, 5.149], [5.417, 5.247, 11.712], [2.309, 5.366, 12.211], [6.109, 5.636, 7.781], [7.339, 0.576, 7.509], [0.362, 2.384, 10.586], [2.779, 5.827, 8.386], [5.842, 5.8, 6.194], [6.678, 1.872, 8.276], [9.803, 2.257, 7.954], [6.895, 0.259, 5.95], [4.782, 8.856, 9.366], [0.456, 7.921, 14.791], [0.954, 9.442, 14.897], [10.271, 7.116, 8.166], [10.006, 3.238, 6.635], [1.421, 8.218, 9.401], [1.67, 9.927, 13.539], [5.298, 10.439, 5.953], [5.494, 5.711, 10.184], [6.853, 2.396, 11.454], [10.113, 4.796, 7.081], [2.876, 5.554, 6.787], [8.895, 7.682, 8.824], [8.186, 2.42, 12.34], [0.094, 1.805, 13.107], [7.028, 2.079, 9.851], [9.037, 8.907, 11.615], [2.442, 10.044, 10.933], [8.03, 8.326, 7.619], [3.893, 5.062, 12.206], [1.516, 6.285, 6.202], [3.76, 7.768, 9.968], [1.082, 9.56, 10.222], [4.183, 9.732, 8.118], [5.927, 1.29, 12.197], [0.881, 2.665, 5.986], [4.234, 6.1, 6.063], [8.805, 8.758, 10.008], [9.99, 5.632, 13.847], [1.897, 6.105, 10.838], [2.44, 6.946, 9.574], [3.01, 3.944, 6.593], [10.464, 6.344, 6.742], [6.355, 4.455, 5.378], [4.367, 0.51, 7.156], [2.49, 1.686, 12.279], [0.532, 0.203, 9.188], [6.413, 6.433, 9.105], [2.219, 2.569, 6.905], [7.271, 3.165, 5.793], [0.453, 1.834, 9.072], [5.954, 7.937, 8.798], [9.401, 7.14, 5.736], [5.075, 1.674, 8.059], [9.24, 8.779, 18.94], [9.306, 10.25, 23.423], [5.68, 4.946, 17.892], [10.248, 5.068, 18.846], [5.806, 8.786, 22.03], [9.271, 6.671, 19.669], [2.306, 1.009, 21.843], [2.307, 3.534, 22.032], [7.556, 1.043, 23.799], [8.886, 1.126, 13.702], [4.265, 4.921, 19.937], [6.895, 10.01, 19.317], [7.555, 7.668, 22.32], [4.054, 6.294, 23.791], [4.037, 2.258, 20.143], [4.066, 8.577, 18.378], [2.306, 10.251, 23.425], [4.057, 9.102, 23.851], [9.304, 1.004, 21.84], [5.79, 1.058, 19.746], [6.356, 3.561, 15.508], [8.224, 6.736, 17.778], [6.117, 9.062, 13.994], [7.442, 7.49, 20.233], [7.476, 2.086, 16.639], [4.056, 1.044, 23.795], [2.306, 8.784, 22.032], [3.724, 3.802, 16.303], [5.807, 6.26, 21.838], [2.503, 6.205, 19.75], [4.056, 2.419, 22.324], [9.306, 3.529, 22.035], [5.806, 5.003, 23.42], [7.553, 3.854, 23.85], [4.054, 7.67, 22.322], [9.049, 3.316, 19.214], [7.555, 9.102, 23.846], [4.192, 3.532, 18.387], [5.811, 2.1, 17.989], [0.557, 3.851, 23.85], [7.525, 2.218, 20.209], [5.807, 10.252, 23.423], [9.308, 8.781, 22.032], [0.553, 6.292, 23.8], [9.699, 0.136, 19.639], [4.11, 7.452, 20.209], [9.309, 6.253, 21.839], [2.166, 0.91, 19.677], [2.3, 6.258, 21.841], [4.057, 3.853, 23.849], [0.871, 10.044, 20.33], [7.219, 5.43, 16.696], [0.556, 7.664, 22.325], [0.664, 7.136, 20.225], [5.996, 6.005, 19.725], [8.209, 3.87, 17.351], [0.557, 9.1, 23.851], [7.555, 6.295, 23.791], [1.654, 1.656, 15.636], [2.306, 5.002, 23.423], [7.555, 2.416, 22.325], [0.635, 0.503, 18.092], [2.346, 4.512, 18.504], [0.556, 2.416, 22.324], [5.806, 3.536, 22.029], [0.194, 3.026, 17.421], [3.89, 10.227, 19.523], [7.836, 4.949, 19.831], [5.809, 1.01, 21.843], [9.306, 5.001, 23.423], [0.554, 1.041, 23.795], [4.485, 1.316, 15.269], [0.106, 9.316, 11.517], [0.872, 4.624, 17.44], [5.479, 9.636, 10.598], [7.076, 0.898, 15.006], [7.249, 9.314, 16.649], [0.266, 2.248, 20.109], [3.032, 1.673, 17.901], [2.016, 9.621, 16.115], [1.001, 5.611, 15.946], [10.125, 10.377, 15.153], [8.178, 5.812, 13.094], [9.155, 2.188, 15.466], [4.104, 10.12, 12.924], [6.091, 3.784, 11.735], [3.02, 0.676, 16.368], [8.759, 1.412, 18.082], [0.092, 1.349, 16.493], [4.515, 9.746, 16.73], [7.46, 8.595, 18.286], [5.79, 7.546, 18.225], [4.618, 3.177, 14.813], [2.597, 7.342, 18.131], [5.988, 9.952, 15.482], [5.802, 10.014, 12.335]]}, "structure_after_r2SCAN": {"cell_angstrom": [10.5, 10.5, 29.0], "elements": "O Si O O O O O O O O O O O Si Si Si O O Si Si O O O O Si Si O Si Si O Si O Si O O O O Si O Si Si O O O Si O O O O O Si O O O O O O O Si O Si O Si O O Si Si Si Si O O O O Hf O O O Hf O O O Hf O O Hf O O Hf Hf O O Hf O O O O Hf O O O O Hf Hf O Hf O Hf Hf O Hf O O O Hf O O Hf O O Hf O O O Hf Hf O Hf O O O O Hf Hf O O Hf O O O O O Hf O O O Ti O O O O O O O O Te O O O Ti O Ti O Ti O Te O Ti Ti", "tags": "100110001110111100110010000011100110110001111101011010011110000111001100121121222111221122211111122121222221211212221121221121112212211221112221111111111111111111111111", "positions_angstrom": [[7.706, 6.563, 14.881], [8.002, 7.991, 6.035], [7.133, 3.147, 7.406], [8.047, 6.411, 9.406], [1.39, 4.283, 12.234], [8.863, 3.274, 5.498], [6.727, 7.056, 5.648], [1.797, 2.548, 8.485], [8.54, 7.7, 12.352], [6.199, 6.117, 12.796], [2.106, 6.528, 13.415], [3.029, 1.208, 6.571], [8.811, 10.264, 12.364], [2.617, 0.33, 12.26], [1.086, 2.744, 11.932], [0.896, 6.736, 14.483], [7.755, 9.486, 5.373], [6.931, 1.698, 5.149], [5.412, 5.227, 11.718], [2.284, 5.601, 12.103], [6.109, 5.636, 7.781], [7.339, 0.576, 7.509], [0.28, 2.56, 10.527], [2.779, 5.827, 8.386], [5.842, 5.8, 6.194], [6.678, 1.872, 8.276], [9.803, 2.257, 7.954], [6.895, 0.259, 5.95], [4.8, 8.864, 9.352], [0.702, 8.293, 14.811], [1.17, 9.828, 14.789], [10.271, 7.116, 8.166], [10.006, 3.238, 6.635], [1.632, 8.366, 9.052], [1.502, 10.259, 13.261], [5.298, 10.439, 5.953], [5.628, 5.748, 10.24], [6.91, 2.452, 11.431], [10.113, 4.796, 7.081], [2.876, 5.554, 6.787], [8.895, 7.682, 8.824], [8.261, 2.661, 12.269], [0.218, 2.123, 13.1], [7.049, 2.107, 9.839], [9.245, 8.942, 11.554], [2.522, 10.149, 10.794], [8.03, 8.326, 7.619], [3.839, 5.199, 12.046], [1.516, 6.285, 6.202], [3.815, 7.752, 9.985], [1.208, 9.547, 10.068], [4.183, 9.732, 8.118], [6.223, 1.224, 12.236], [0.881, 2.665, 5.986], [4.234, 6.1, 6.063], [8.819, 8.809, 9.976], [10.085, 6.07, 13.86], [1.797, 6.328, 10.75], [2.476, 7.027, 9.472], [3.01, 3.944, 6.593], [10.464, 6.344, 6.742], [6.355, 4.455, 5.378], [4.367, 0.51, 7.156], [2.502, 1.924, 11.98], [0.491, 0.258, 9.246], [6.453, 6.448, 9.09], [2.219, 2.569, 6.905], [7.271, 3.165, 5.793], [0.436, 1.88, 9.076], [5.98, 7.949, 8.797], [9.401, 7.14, 5.736], [5.075, 1.674, 8.059], [9.569, 9.331, 18.945], [9.786, 10.66, 23.323], [6.117, 5.166, 17.95], [10.668, 5.45, 18.806], [6.286, 9.197, 21.93], [9.741, 7.077, 19.596], [2.786, 1.42, 21.743], [2.787, 3.945, 21.931], [8.037, 1.454, 23.699], [9.035, 1.376, 13.607], [4.626, 5.339, 19.916], [6.788, 10.156, 18.903], [8.035, 8.078, 22.219], [4.535, 6.704, 23.69], [4.503, 2.638, 20.053], [4.788, 9.045, 18.299], [2.787, 10.662, 23.324], [4.538, 9.512, 23.75], [9.784, 1.414, 21.74], [6.182, 1.408, 19.617], [6.622, 3.998, 15.413], [8.877, 7.166, 17.682], [6.295, 9.253, 13.862], [7.875, 7.879, 20.105], [7.748, 2.586, 16.513], [4.537, 1.454, 23.694], [2.787, 9.195, 21.932], [4.036, 4.378, 16.313], [6.287, 6.671, 21.738], [2.998, 6.738, 19.607], [4.536, 2.829, 22.224], [9.786, 3.94, 21.934], [6.286, 5.414, 23.32], [8.033, 4.264, 23.749], [4.535, 8.081, 22.221], [9.439, 3.735, 19.041], [8.035, 9.512, 23.746], [4.55, 3.948, 18.34], [6.166, 2.462, 17.918], [1.038, 4.261, 23.749], [8.008, 2.503, 20.089], [6.287, 10.663, 23.323], [9.788, 9.191, 21.931], [1.034, 6.702, 23.699], [10.186, 0.66, 19.567], [4.717, 7.882, 20.1], [9.79, 6.664, 21.738], [2.607, 1.313, 19.551], [2.781, 6.668, 21.74], [4.537, 4.264, 23.749], [1.319, 10.464, 20.238], [7.525, 6.013, 16.766], [1.036, 8.075, 22.224], [1.135, 7.586, 20.087], [6.404, 6.334, 19.697], [8.53, 4.352, 17.248], [1.037, 9.511, 23.751], [8.036, 6.705, 23.691], [1.892, 2.121, 15.566], [2.786, 5.412, 23.322], [8.035, 2.827, 22.225], [1.041, 0.915, 17.977], [2.733, 5.033, 18.448], [1.037, 2.826, 22.223], [6.286, 3.946, 21.929], [0.496, 3.441, 17.367], [4.272, 10.639, 19.416], [8.267, 5.345, 19.744], [6.289, 1.42, 21.742], [9.786, 5.412, 23.323], [1.034, 1.452, 23.695], [4.638, 1.966, 15.065], [0.353, 8.91, 11.308], [1.253, 5.007, 17.374], [5.44, 9.692, 10.576], [7.314, 1.17, 15.044], [7.784, 9.373, 16.408], [0.707, 2.654, 19.996], [3.403, 2.122, 17.776], [2.458, 10.085, 15.751], [1.247, 5.988, 15.879], [10.376, 10.74, 15.224], [8.247, 6.01, 13.163], [9.399, 2.565, 15.354], [4.004, 10.409, 12.948], [5.917, 3.691, 11.719], [3.319, 1.186, 16.162], [9.116, 1.814, 17.913], [0.309, 1.75, 16.412], [4.99, 10.189, 16.576], [7.965, 8.9, 18.145], [6.37, 7.641, 17.947], [4.848, 3.819, 14.754], [3.237, 7.907, 18.036], [6.458, 10.095, 15.429], [5.638, 10.069, 12.334]]}, "run_times": ["melt and quench of 2 cells with the learned potential PET-MAD, 64 runs (168 atoms): 2,744 to 5,994 s each on 4 vCPUs (AMD EPYC, Intel Xeon).", "r²SCAN relaxation, 128 runs (168 atoms): 97 to 1,153 s each on 16 vCPUs (AMD EPYC, Intel Xeon).", "HSE06 single point, 4 runs (168 atoms): 422 to 689 s each on 16 vCPUs (AMD EPYC, Intel Xeon)."]}